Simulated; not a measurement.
{"fragment": "SiClI2", "formula": "SiClI2", "face": "tetragonal MoSi₂(112)", "about": "Part of a network of reactions for the thermal atomic layer deposition of MoSi2 on itself. The slab was cut from the crystal at rev-vdW-DF2's lattice (a = 3.215, c = 7.867 Å), and is 8.3 Å thick, with its lowest 57% of atoms held and Si outermost. In rev-vdW-DF2 it had the lowest surface energy of 19 endings of 9 low-index faces that aren't polar, each in its smallest cell, at chemical potentials midway between those of the film's equilibria with its two neighbouring solids. In rev-vdW-DF2's tests of this slab with Cl, CO and an adatom, a finer k-mesh than the energies' moved an energy of adsorption by up to 0.02 eV (1.8%), a wider cell (where the site was the same) by 0.03 eV (2.3%), and more held layers by 0.09 eV (7.4%), where the percentages are of those energies' mean size. Its outer atoms shift off their symmetric places, in patterns that lie within 0.02 eV a cell of one another. The film is taken to be this form of the crystal, though it may grow in another, or be amorphous.", "method": "Plane-wave PAW DFT. rev-vdW-DF2 made the structures and vibrations, from starts that learned potentials proposed, and r²SCAN+rVV10, optB88-vdW and RPBE are single points on those structures. optB88-vdW is close kin to rev-vdW-DF2, so their agreement shows little, and RPBE has no dispersion, so it binds large fragments too weakly. A star marks what is adsorbed. Each fragment is alone in its cell on a clean face, where a film that grows is crowded and rough. Energies are electronic, with no zero-point energy unless they say so. The slab is Mo24Si60, with its lowest 48 atoms held, in a cell of 1.24 nm² by 25 Å, with a dipole correction. Its k-mesh is 2×2 shifted for structures and 3×3 for energies, which are extrapolated from a Gaussian smearing of 0.2 eV. Each energy had a search for lower electronic states. rev-vdW-DF2's also tested for a magnet, and the other methods have spin only where it found one. Free molecules and solids were relaxed in rev-vdW-DF2 too, in cells and meshes of their own, and each method has one cutoff for them and the slab. Atoms count as bonded within 1.22 times the sum of their covalent radii plus 0.1 Å, and hollows of different stacking aren't told apart. Wavenumbers are with the slab held still, so by the reduced mass the stretch of a bond to one of its atoms is too low, by up to about half where that atom is much the lighter.", "search": "The learned potential PET-MAD relaxed 112 starts, which were made by docking it at random sites. It then tried 64 changes to the lowest. Another learned potential relaxed 144 more starts. DFT relaxed 5 of the proposed structures.", "known_errors": ["Against 9 binding energies of H, O and small molecules on Ru, Rh and Ir, derived from measurements, the mean absolute error was 0.33 eV (29% of the mean size) in rev-vdW-DF2, 0.49 (43%) in r²SCAN+rVV10, 0.33 (29%) in optB88-vdW and 0.29 (25%) in RPBE. In rev-vdW-DF2, all of them were too strong. RPBE's error is mostly that of NH₃ and two alkanes, which it binds too weakly or not at all. In rev-vdW-DF2, 7 differences between them of over 0.2 eV (0.61 on average) were 25% off, and 100% had the right sign. So rev-vdW-DF2 missed our pass mark (0.2 eV and 25%, with differences under 50% off and 85% right in sign). Trends between faces are barely tested. No measured case had a halogen, a precursor or a large ligand, or was on Mo or a compound.", "A random 75 early fragments were searched again, about three times as hard and from another seed. In rev-vdW-DF2 that found a state over 0.1 eV lower (3% of a mean formation energy) in 6 of them, by at most 0.8 eV. The larger ones among them had had about 50 to 65 starts on PET-MAD, where later ones have 112."], "first_starts_that_became_something_else_on_PET-MAD": {"SiClI* + I*": 21, "SiI2* + Cl*": 13, "Cl* + 2 I* + Si*": 3, "SiI* + Cl* + I*": 1, "others": 1}, "formation_energy_eV": {"reaction": "HCl(g) + SiH4(g) + 2 HI(g) → SiClI2* + 3.5 H2(g)", "rev-vdW-DF2": -3.59, "r²SCAN+rVV10": -3.67, "optB88-vdW": -3.6, "RPBE": -2.2, "range": "1.47 eV, 45% of their mean size (0.08 eV without RPBE)", "signs": "agree"}, "in_rev-vdW-DF2": {"bonded": "Si to 1 Mo and 2 Si; I to 1 Si (×2)", "bonds_to_the_slab_Å": {"Si2–Mo(s)": [2.47], "Si2–Si(s)": [2.79, 2.91], "I3–Si(s)": [2.79], "I4–Si(s)": [2.78]}, "own_bonds_Å": {"Cl1–Si2": 2.1, "Si2–I3": 2.67, "Si2–I4": 2.7}, "bader_charge_e": -0.37, "bader_charges_e": {"Cl1": -0.74, "Si2": 1.04, "I3": -0.33, "I4": -0.34}, "work_function_eV": {"clean": 4.58, "with_it": 4.51}, "d_band_centre_of_the_bonded_atoms_when_clean_eV": -0.28, "largest_move_of_a_slab_atom_Å": 0.34, "wavenumbers_cm-1": "21 28 42 60 78 90 114 125 152 236 282 470", "poses_and_their_eV_above_it_on_the_structures_mesh": [["Si to 1 Mo and 2 Si; I to 1 Si (×2)", 0.0], ["Si to 1 Si", 0.01], ["Si to 1 Si", 0.03]], "structure_Å": "Cl1 0.00 0.00 2.41; Si2 1.56 -1.00 1.40; I3 3.61 0.02 2.77; I4 1.18 -3.34 2.69; Mo(s) 1.89 -1.25 -1.03; Si(s) 1.09 1.15 -0.50; Si(s) 0.57 -3.18 -0.02; Si(s) 4.00 0.12 0.00"}, "run_times": ["a search for a fragment's poses with the learned potential PET-MAD (88 atoms): 507 s on 16 vCPUs (AMD EPYC).", "relaxations with a learned potential, and not DFT (88 atoms): 19 s on one shared H100.", "rev-vdW-DF2 relaxation of a slab, 6 runs (84 to 88 atoms): 23 to 151 s each on 16 vCPUs (AMD EPYC).", "rev-vdW-DF2 single point on a slab, with a search for lower electronic states, 4 runs (84 to 88 atoms): 16 to 272 s each on 16 vCPUs (AMD EPYC).", "r²SCAN+rVV10 single point on a slab, with a search for lower electronic states, 2 runs (84 to 88 atoms): 92 to 145 s each on 16 vCPUs (AMD EPYC).", "optB88-vdW single point on a slab, with a search for lower electronic states, 2 runs (84 to 88 atoms): 29 to 53 s each on 16 vCPUs (AMD EPYC, Intel Xeon).", "RPBE single point on a slab, with a search for lower electronic states, 2 runs (84 to 88 atoms): 29 to 41 s each on 16 vCPUs (AMD EPYC).", "rev-vdW-DF2 force constants of an adsorbate by finite differences in the DFT code (88 atoms): 407 s on 16 vCPUs (AMD EPYC)."]}